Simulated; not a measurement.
{"formula": "CaCl2·2H2O", "space_group": "Pbcn", "property": "effective masses", "method": {"name": "r²SCAN+rVV10 without spin–orbit coupling or phonons, as the bare bands' conductivity masses, averaged over each edge's carriers at 300 K", "program": "The DFT code and BoltzTraP2 26.3.1", "known_error": "We have no test on bands as narrow as its holes', whose masses depend strongly on the functional, and whose real carriers often hop as small polarons, while in our tests the electrons' masses of 12 semiconductors were 8% off HSE06's."}, "notes": ["The layers lie in the ab plane.", "A carrier's mass is the harmonic mean over directions.", "The distance to the next band is the least at one k-point, among the states within 0.1 eV of the edge.", "Values are capped at 50 mₑ. A heavier mass is only rough, and the interpolation's noise can make it far too light.", "Coordinates of k are in the reciprocal axes of the conventional cell.", "The remaining notes are on the crystal's structure and ground state.", "A real form can lie above another if it is made at high pressure or temperature. DFT can also misrank two forms, as r²SCAN puts rutile above anatase, and hcp Co above bcc.", "The gap in r²SCAN+rVV10 is typically 20 to 30% too narrow, by our tests."], "caution": "The crystal's structure or ground state is in some doubt; see the notes after the results.", "structure": {"cell": {"a": 5.85, "b": 7.326, "c": 11.83}, "sites": [["Ca", "4c", 0, 0.2389, 0.25], ["O", "8d", 0.2258, 0.2809, 0.611], ["H", "8d", 0.0795, 0.2172, 0.6123], ["H", "8d", 0.2695, 0.1508, 0.0405], ["Cl", "8d", 0.218, 0.0337, 0.8693]], "relaxed_in": "r²SCAN+rVV10", "starting_structure": "a measured one from the Crystallography Open Database"}, "values": {"electron_mass_mₑ": 0.47, "electron_masses_by_direction_mₑ": {"along c": 0.43, "along a": 0.45, "along b": 0.53}, "electron_mass_within_layers_mₑ": 0.49, "electron_density_of_states_mass_mₑ": 0.46, "effective_density_of_conduction_states_at_300_K_per_cm3": 7.9e+18, "conduction_bottom_at": "Γ", "distance_to_the_next_conduction_band_eV": 0.91, "hole_mass_mₑ": 3.6, "hole_masses_by_direction_mₑ": {"along b": 1.3, "along a": 19, "along c": "over 50"}, "hole_mass_within_layers_mₑ": 2.5, "hole_density_of_states_mass_mₑ": 10, "effective_density_of_valence_states_at_300_K_per_cm3": 8.3e+20, "valence_top_at": "near k = (0.3, 0, 0)", "distance_to_the_next_valence_band_eV": 0.0}, "ground_state": {"method": "r²SCAN+rVV10", "program": "dft", "energy_above_hull_meV_per_atom": 18, "magnetic_order": "none"}, "notes_on_the_results": {"notes": ["Holes, whose edge lies at a point near k = (0.3, 0, 0): 1.31 mₑ along b, 19.0 along a and 56 along c, with a harmonic mean of 3.59. Within the layers the mass runs from 1.31 mₑ along b to 19.0 along a, with a harmonic mean of 2.45. Their density-of-states mass, with all bands and valleys, is 10.3 mₑ. At the edge's own wavevector, the next band lies 0.04 eV lower. Among the states within 0.1 eV of the edge, that vertical distance falls to zero.", "The remaining notes are on the crystal's structure and ground state.", "The crystal lies 18 meV per atom above another structure of this formula, one built by analogy with a form of SrO₂H₄Cl₂, in space group C2/c."]}, "run_times": {"this_property": ["r²SCAN+rVV10 single point with band energies, 6 runs (36 atoms, 16 k-points): from 8 s (bands at 9 k-points) to 51 s (bands at 320 k-points) on 16 vCPUs (AMD EPYC), summing to 2.7 min.", "BoltzTraP2, band interpolation and Boltzmann transport (36 atoms, 9 bands, 310 irreducible k-points): 9 s on 4 vCPUs (AMD EPYC).", "Together these used 44 vCPU-minutes."]}}